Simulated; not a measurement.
{"formula": "Li4Cu3MnO8", "space_group": "R-3m", "property": "band gap", "method": {"name": "HSE06, without phonons or spin–orbit coupling", "program": "The DFT code, with its own PAW data", "known_error": "In our tests on 44 magnetic insulators of 3d metals, HSE06 missed the measured gap, mostly an edge of absorption, by 0.7 eV on average, and was usually too wide."}, "notes": ["HSE06 can hold up moments and open a false gap in a compound that is really a metal, as many with one d electron or a mixed valence are.", "The remaining notes are on the crystal's structure and ground state.", "r²SCAN binds monovalent Cu in oxides too weakly against divalent Cu and the metal, by about 0.1 eV for each Cu atom in our test against measurement. So it makes Cu₂O unstable against CuO and Cu, though the real one is stable.", "r²SCAN+U can choose the wrong magnetic order, or give one to a crystal that really has none."], "caution": "The crystal's structure or ground state is in some doubt; see the notes after the results.", "values": {"band_gap_eV": 0.52, "gap_type": null, "least_direct_gap_eV": null, "sizes_of_the_largest_moments_within_atomic_spheres_μB": {"Mn": 2.82, "Cu": 1.05, "O": 0.38}}, "structure": {"cell": {"a": 5.798, "c": 14.202}, "sites": [["Li", "3a", 0, 0, 0], ["Li", "9e", 0.5, 0, 0], ["Cu", "9d", 0.5, 0, 0.5], ["Mn", "3b", 0, 0, 0.5], ["O", "6c", 0, 0, 0.2388], ["O", "18h", 0.1565, 0.8435, 0.5768]], "relaxed_in": "r²SCAN+U (U = 1.7 eV on Mn)", "starting_structure": "a calculated one from the Alexandria database"}, "ground_state": {"method": "r²SCAN+U", "program": "dft", "energy_above_hull_meV_per_atom": 50, "band_gap_eV": 0.0, "magnetic_order": "antiferromagnetic", "kind_of_order_is_decided_in_this_method": false}, "notes_on_the_results": {"notes": ["The band edges were sought over the whole zone, but the least direct gap wasn't.", "HSE06's state is the lowest that the DFT code found in a search among other orbitals, spin states and valences, in the ground state's cell and magnetic order.", "It lies 9.8 meV per atom below the state that HSE06 reaches without a search, which has no gap.", "Atoms of Cu whose moments are alike in size in r²SCAN+U, at about 0.90 μB, have from 0.77 to 1.05 μB in it.", "Its electrons have less symmetry than the structure, which wasn't relaxed in that state.", "A distortion would probably widen the gap.", "The DFT code warns that a still lower state of the electrons may exist.", "The search can miss a lower state, and doesn't try orders of the charges or orbitals that need a larger cell.", "The gap is from a k-mesh of 64 points, and changes by under 1% on one of 242.", "The structure was relaxed as a metal's, since r²SCAN+U leaves it no gap.", "The remaining notes are on the crystal's structure and ground state.", "The magnetic order is undecided, since the lowest states are too close to rank with confidence.", "The Mn ions lie on a symmetry axis and, by a rough count from the net moment, may have their d level partly filled. Uniform strains that split it led to no clearly lower state, but no run started from a Jahn–Teller distortion that alternates from ion to ion. So r²SCAN+U could have missed a gap that needs such a distortion, or an order of the orbitals or charges.", "The ground state's Fermi level lies about 0.2 eV above a gap of about 0.7 eV, with 2 electrons between them for every 32 atoms.", "The crystal comes out as a metal with its U, which suits insulators: a U favours moments, and an order of charges or orbitals that would open a gap can be missed."]}, "run_times": {"this_property": ["HSE06 single point (32 atoms, 64 k-points, spin-polarised): 44 s on 16 vCPUs (Intel Xeon).", "HSE06 search for a lower state of the electrons (32 atoms, 64 k-points, spin-polarised): 49 min on 16 vCPUs (Intel Xeon).", "HSE06 single point with a search for the band edges (32 atoms, 64 k-points, spin-polarised): 3.2 min on 16 vCPUs (Intel Xeon).", "HSE06 single point with a search for the band edges, on a denser k-mesh (32 atoms, 242 k-points, spin-polarised): 7.3 min on 16 vCPUs (Intel Xeon).", "Together these used 16 vCPU-hours."]}}